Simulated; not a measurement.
{"material": "amorphous Ti₀.₇Al₀.₃O₁.₈₅ on GaN", "family": "amorphous insulators on GaN and silicon carbide", "design": {"channel": "GaN", "host": "Ti", "guest": "Al", "share": 0.3, "nitrogen": 0}, "what": "one periodic stack of amorphous Ti₀.₇Al₀.₃O₁.₈₅ and GaN(0001), with two interfaces", "formula": "Al12Ga120Ti28H18N120O83", "method": "Quenched from the melt with the learned potential PET-MAD, and partly relaxed in r²SCAN with the channel's inner planes held. The barriers use this stack's line-up, HSE06 edges for the channel, and dielectric-dependent PBE0 edges for the vibrating glass. The channel is two mirrored halves, whose backs are capped with hydrogen and face each other across a gap.", "check_against_measurements": {"summary": "Barriers for holes were compared with 18 photoemission values from three groups, mostly of simple oxides on GaN. A change of insulator within one group's values was 0.63 eV off, against 1.03 eV for predicting no change, but among the metal oxides alone it was hardly better than predicting no change. Barriers for electrons failed the same check (1.6 eV off, no better than no change), and oxynitrides, the interface's own dipole and the other properties are unchecked.", "properties": {"barrier for holes": {"bar": "missed, with an error in a change of 0.63 eV, where 0.5 was allowed and predicting no change gives 1.03", "least_change_taken_as_resolved": "0.65 eV"}}, "failed": {"barrier for electrons": "an error in a change of 1.63 eV, against a bar of 0.50 and 1.60 for predicting no change"}}, "known_limit": "Against 12 measured cases on GaN and SiC, ten of this method's conduction edges were within about 0.8 eV, as often high as low. MgO's was about 3 eV too low, and that of an oxide of Al and Ti 1.5 eV too high. So a change in the barrier for electrons between insulators was no better than predicting none.", "caveats": ["By our own rule, a cell is partly crystallised if its cations' strongest Bragg peak is over half a perfect crystal's. Glassy ones have 0.15 to 0.4 of it, and some lie between.", "The hybrid's gaps of these glasses can miss those of real films by about 2 eV either way. Silica's is 9.9 eV against a measured 8.9 (Afanas'ev and Stesmans, 2000), and MgO's barriers on GaN are 2.3 eV for holes and 0.1 for electrons, against a measured 1.2 and 2.8 (Supardan and colleagues, 2019)."], "why_null": "On GaN, this method put the conduction edge about 3 eV too low for MgO, and 1.5 eV too high for an oxide of Al and Ti, so it gives no barrier for electrons for insulators like those.", "against_photoemission": "This very pair wasn't compared. In the check's TiO₂ on GaN, the insulator's conduction edge over the channel's valence edge is 0.53 eV above one group's measured value, and the barrier for holes is 0.34 eV above one group's measured value. This design may miss by another amount.", "quench_ps": 13.8, "partly_crystallised": false, "strongest_bragg_peak_of_the_cations": 0.22, "barriers_ev": {"electrons": null, "holes": 1.035}, "r2scan_gap_at_one_k_point_ev": 2.407, "largest_force_left_ev_angstrom": 0.091, "structure_from_learned_potential": {"lattice_angstrom": [[9.567, 5.524, 0.0], [-9.567, 5.524, 0.0], [0.0, 0.0, 46.274]], "sites_fractional": [["Ga", 0.9969, 0.4966, 0.6055], ["Ga", 0.1661, 0.834, 0.605], ["Ga", 0.0027, 0.0034, 0.6047], ["Ga", 0.1631, 0.3338, 0.6054], ["Ga", 0.3266, 0.6636, 0.6069], ["Ga", 0.3338, 0.174, 0.6092], ["Ga", 0.4969, 0.5021, 0.6055], ["Ga", 0.6645, 0.8305, 0.6066], ["Ga", 0.5009, 0.9984, 0.6071], ["Ga", 0.6627, 0.3365, 0.6077], ["Ga", 0.8367, 0.6726, 0.6052], ["Ga", 0.8333, 0.17, 0.6061], ["N", 0.164, 0.666, 0.5919], ["N", 0.3353, 0.0059, 0.5947], ["N", 0.1698, 0.1707, 0.5919], ["N", 0.3301, 0.5005, 0.5923], ["N", 0.4961, 0.8285, 0.5926], ["N", 0.4974, 0.3351, 0.5926], ["N", 0.6656, 0.6657, 0.5921], ["N", 0.8313, 0.9998, 0.5934], ["N", 0.6645, 0.1699, 0.5934], ["N", 0.8308, 0.5009, 0.5933], ["N", 0.0026, 0.8375, 0.5909], ["N", 0.9991, 0.3336, 0.591], ["Ga", 0.1667, 0.6663, 0.5501], ["Ga", 0.334, 0.0018, 0.5512], ["Ga", 0.1681, 0.1676, 0.5502], ["Ga", 0.3328, 0.5002, 0.5502], ["Ga", 0.4992, 0.8322, 0.5505], ["Ga", 0.4993, 0.3331, 0.5506], ["Ga", 0.6664, 0.6665, 0.5501], ["Ga", 0.8329, 0.9999, 0.5506], ["Ga", 0.6663, 0.1674, 0.5508], ["Ga", 0.8327, 0.4998, 0.5506], ["Ga", 0.0005, 0.8339, 0.5495], ["Ga", 0.0002, 0.3334, 0.5496], ["N", 0.0, 0.5, 0.5364], ["N", 0.1667, 0.8333, 0.5364], ["N", 0.0, 0.0, 0.5364], ["N", 0.1667, 0.3333, 0.5364], ["N", 0.3333, 0.6667, 0.5364], ["N", 0.3333, 0.1667, 0.5364], ["N", 0.5, 0.5, 0.5364], ["N", 0.6667, 0.8333, 0.5364], ["N", 0.5, 0.0, 0.5364], ["N", 0.6667, 0.3333, 0.5364], ["N", 0.8333, 0.6667, 0.5364], ["N", 0.8333, 0.1667, 0.5364], ["Ga", 0.0, 0.5, 0.4941], ["Ga", 0.1667, 0.8333, 0.4941], ["Ga", 0.0, 0.0, 0.4941], ["Ga", 0.1667, 0.3333, 0.4941], ["Ga", 0.3333, 0.6667, 0.4941], ["Ga", 0.3333, 0.1667, 0.4941], ["Ga", 0.5, 0.5, 0.4941], ["Ga", 0.6667, 0.8333, 0.4941], ["Ga", 0.5, 0.0, 0.4941], ["Ga", 0.6667, 0.3333, 0.4941], ["Ga", 0.8333, 0.6667, 0.4941], ["Ga", 0.8333, 0.1667, 0.4941], ["N", 0.1667, 0.6667, 0.4803], ["N", 0.3333, 1.0, 0.4803], ["N", 0.1667, 0.1667, 0.4803], ["N", 0.3333, 0.5, 0.4803], ["N", 0.5, 0.8333, 0.4803], ["N", 0.5, 0.3333, 0.4803], ["N", 0.6667, 0.6667, 0.4803], ["N", 0.8333, 1.0, 0.4803], ["N", 0.6667, 0.1667, 0.4803], ["N", 0.8333, 0.5, 0.4803], ["N", 0.0, 0.8333, 0.4803], ["N", 1.0, 0.3333, 0.4803], ["Ga", 0.1667, 0.6667, 0.438], ["Ga", 0.3333, 1.0, 0.438], ["Ga", 0.1667, 0.1667, 0.438], ["Ga", 0.3333, 0.5, 0.438], ["Ga", 0.5, 0.8333, 0.438], ["Ga", 0.5, 0.3333, 0.438], ["Ga", 0.6667, 0.6667, 0.438], ["Ga", 0.8333, 1.0, 0.438], ["Ga", 0.6667, 0.1667, 0.438], ["Ga", 0.8333, 0.5, 0.438], ["Ga", 0.0, 0.8333, 0.438], ["Ga", 1.0, 0.3333, 0.438], ["N", 0.0, 0.5, 0.4241], ["N", 0.1667, 0.8333, 0.4241], ["N", 0.0, 0.0, 0.4241], ["N", 0.1667, 0.3333, 0.4241], ["N", 0.3333, 0.6667, 0.4241], ["N", 0.3333, 0.1667, 0.4241], ["N", 0.5, 0.5, 0.4241], ["N", 0.6667, 0.8333, 0.4241], ["N", 0.5, 0.0, 0.4241], ["N", 0.6667, 0.3333, 0.4241], ["N", 0.8333, 0.6667, 0.4241], ["N", 0.8333, 0.1667, 0.4241], ["Ga", 0.0, 0.5, 0.3818], ["Ga", 0.1667, 0.8333, 0.3818], ["Ga", 0.0, 0.0, 0.3818], ["Ga", 0.1667, 0.3333, 0.3818], ["Ga", 0.3333, 0.6667, 0.3818], ["Ga", 0.3333, 0.1667, 0.3818], ["Ga", 0.5, 0.5, 0.3818], ["Ga", 0.6667, 0.8333, 0.3818], ["Ga", 0.5, 0.0, 0.3818], ["Ga", 0.6667, 0.3333, 0.3818], ["Ga", 0.8333, 0.6667, 0.3818], ["Ga", 0.8333, 0.1667, 0.3818], ["N", 0.1667, 0.6667, 0.368], ["N", 0.3333, 1.0, 0.368], ["N", 0.1667, 0.1667, 0.368], ["N", 0.3333, 0.5, 0.368], ["N", 0.5, 0.8333, 0.368], ["N", 0.5, 0.3333, 0.368], ["N", 0.6667, 0.6667, 0.368], ["N", 0.8333, 1.0, 0.368], ["N", 0.6667, 0.1667, 0.368], ["N", 0.8333, 0.5, 0.368], ["N", 0.0, 0.8333, 0.368], ["N", 1.0, 0.3333, 0.368], ["H", 0.3333, 1.0, 0.346], ["H", 0.1667, 0.1667, 0.346], ["H", 0.3333, 0.5, 0.346], ["H", 0.5, 0.8333, 0.346], ["H", 0.6667, 0.6667, 0.346], ["H", 0.6667, 0.1667, 0.346], ["H", 0.8333, 0.5, 0.346], ["H", 0.0, 0.8333, 0.346], ["H", 1.0, 0.3333, 0.346], ["Ga", 0.0024, 0.499, 0.0034], ["Ga", 0.1675, 0.8291, 0.001], ["Ga", 0.0015, 0.9903, 0.9973], ["Ga", 0.1652, 0.3299, 0.9992], ["Ga", 0.3336, 0.6647, 0.9997], ["Ga", 0.3309, 0.167, 0.0027], ["Ga", 0.4975, 0.4994, 0.0023], ["Ga", 0.67, 0.8332, 0.9971], ["Ga", 0.4985, 0.0061, 0.9967], ["Ga", 0.6653, 0.3327, 0.0021], ["Ga", 0.8306, 0.6622, 0.0011], ["Ga", 0.8342, 0.1671, 0.9998], ["N", 0.1698, 0.6652, 0.015], ["N", 0.332, 0.9982, 0.0139], ["N", 0.1598, 0.1598, 0.0136], ["N", 0.3321, 0.4995, 0.0148], ["N", 0.5025, 0.8375, 0.0104], ["N", 0.5007, 0.3339, 0.0152], ["N", 0.6659, 0.6679, 0.0142], ["N", 0.837, 0.9995, 0.0115], ["N", 0.6654, 0.165, 0.0137], ["N", 0.8333, 0.4982, 0.015], ["N", 0.999, 0.8268, 0.0141], ["N", 0.0, 0.3306, 0.0146], ["Ga", 0.1678, 0.6669, 0.0567], ["Ga", 0.3339, 0.9995, 0.056], ["Ga", 0.1646, 0.1654, 0.0558], ["Ga", 0.3326, 0.4999, 0.0563], ["Ga", 0.501, 0.8345, 0.0545], ["Ga", 0.5003, 0.3338, 0.057], ["Ga", 0.6667, 0.6676, 0.0561], ["Ga", 0.8343, 0.9997, 0.0548], ["Ga", 0.6663, 0.1657, 0.0559], ["Ga", 0.8333, 0.5001, 0.0569], ["Ga", 0.0001, 0.8331, 0.0561], ["Ga", 0.0003, 0.3323, 0.0563], ["N", 0.0, 0.5, 0.07], ["N", 0.1667, 0.8333, 0.07], ["N", 0.0, 0.0, 0.07], ["N", 0.1667, 0.3333, 0.07], ["N", 0.3333, 0.6667, 0.07], ["N", 0.3333, 0.1667, 0.07], ["N", 0.5, 0.5, 0.07], ["N", 0.6667, 0.8333, 0.07], ["N", 0.5, 0.0, 0.07], ["N", 0.6667, 0.3333, 0.07], ["N", 0.8333, 0.6667, 0.07], ["N", 0.8333, 0.1667, 0.07], ["Ga", 0.0, 0.5, 0.1123], ["Ga", 0.1667, 0.8333, 0.1123], ["Ga", 0.0, 0.0, 0.1123], ["Ga", 0.1667, 0.3333, 0.1123], ["Ga", 0.3333, 0.6667, 0.1123], ["Ga", 0.3333, 0.1667, 0.1123], ["Ga", 0.5, 0.5, 0.1123], ["Ga", 0.6667, 0.8333, 0.1123], ["Ga", 0.5, 0.0, 0.1123], ["Ga", 0.6667, 0.3333, 0.1123], ["Ga", 0.8333, 0.6667, 0.1123], ["Ga", 0.8333, 0.1667, 0.1123], ["N", 0.1667, 0.6667, 0.1261], ["N", 0.3333, 1.0, 0.1261], ["N", 0.1667, 0.1667, 0.1261], ["N", 0.3333, 0.5, 0.1261], ["N", 0.5, 0.8333, 0.1261], ["N", 0.5, 0.3333, 0.1261], ["N", 0.6667, 0.6667, 0.1261], ["N", 0.8333, 1.0, 0.1261], ["N", 0.6667, 0.1667, 0.1261], ["N", 0.8333, 0.5, 0.1261], ["N", 0.0, 0.8333, 0.1261], ["N", 1.0, 0.3333, 0.1261], ["Ga", 0.1667, 0.6667, 0.1684], ["Ga", 0.3333, 1.0, 0.1684], ["Ga", 0.1667, 0.1667, 0.1684], ["Ga", 0.3333, 0.5, 0.1684], ["Ga", 0.5, 0.8333, 0.1684], ["Ga", 0.5, 0.3333, 0.1684], ["Ga", 0.6667, 0.6667, 0.1684], ["Ga", 0.8333, 1.0, 0.1684], ["Ga", 0.6667, 0.1667, 0.1684], ["Ga", 0.8333, 0.5, 0.1684], ["Ga", 0.0, 0.8333, 0.1684], ["Ga", 1.0, 0.3333, 0.1684], ["N", 0.0, 0.5, 0.1822], ["N", 0.1667, 0.8333, 0.1822], ["N", 0.0, 0.0, 0.1822], ["N", 0.1667, 0.3333, 0.1822], ["N", 0.3333, 0.6667, 0.1822], ["N", 0.3333, 0.1667, 0.1822], ["N", 0.5, 0.5, 0.1822], ["N", 0.6667, 0.8333, 0.1822], ["N", 0.5, 0.0, 0.1822], ["N", 0.6667, 0.3333, 0.1822], ["N", 0.8333, 0.6667, 0.1822], ["N", 0.8333, 0.1667, 0.1822], ["Ga", 0.0, 0.5, 0.2245], ["Ga", 0.1667, 0.8333, 0.2245], ["Ga", 0.0, 0.0, 0.2245], ["Ga", 0.1667, 0.3333, 0.2245], ["Ga", 0.3333, 0.6667, 0.2245], ["Ga", 0.3333, 0.1667, 0.2245], ["Ga", 0.5, 0.5, 0.2245], ["Ga", 0.6667, 0.8333, 0.2245], ["Ga", 0.5, 0.0, 0.2245], ["Ga", 0.6667, 0.3333, 0.2245], ["Ga", 0.8333, 0.6667, 0.2245], ["Ga", 0.8333, 0.1667, 0.2245], ["N", 0.1667, 0.6667, 0.2383], ["N", 0.3333, 1.0, 0.2383], ["N", 0.1667, 0.1667, 0.2383], ["N", 0.3333, 0.5, 0.2383], ["N", 0.5, 0.8333, 0.2383], ["N", 0.5, 0.3333, 0.2383], ["N", 0.6667, 0.6667, 0.2383], ["N", 0.8333, 1.0, 0.2383], ["N", 0.6667, 0.1667, 0.2383], ["N", 0.8333, 0.5, 0.2383], ["N", 0.0, 0.8333, 0.2383], ["N", 1.0, 0.3333, 0.2383], ["H", 0.3333, 1.0, 0.2604], ["H", 0.1667, 0.1667, 0.2604], ["H", 0.3333, 0.5, 0.2604], ["H", 0.5, 0.8333, 0.2604], ["H", 0.6667, 0.6667, 0.2604], ["H", 0.6667, 0.1667, 0.2604], ["H", 0.8333, 0.5, 0.2604], ["H", 0.0, 0.8333, 0.2604], ["H", 1.0, 0.3333, 0.2604], ["O", 0.1489, 0.5296, 0.9137], ["O", 0.19, 0.2252, 0.8151], ["O", 0.3305, 0.4038, 0.6925], ["Ti", 0.6827, 0.1002, 0.7158], ["Al", 0.1357, 0.6283, 0.8255], ["Ti", 0.2304, 0.1821, 0.7782], ["O", 0.0872, 0.969, 0.7912], ["O", 0.9992, 0.6926, 0.6869], ["Ti", 0.1538, 0.182, 0.8521], ["O", 0.8542, 0.5285, 0.7301], ["O", 0.7834, 0.836, 0.7867], ["O", 0.5076, 0.9524, 0.7043], ["Al", 0.1674, 0.9293, 0.8215], ["Al", 0.9699, 0.8929, 0.8678], ["O", 0.1104, 0.3003, 0.8723], ["O", 0.8576, 0.3858, 0.9085], ["O", 0.794, 0.2609, 0.6964], ["Ti", 0.1556, 0.1814, 0.667], ["O", 0.0019, 0.9951, 0.7388], ["O", 0.3435, 0.1909, 0.9637], ["O", 0.0038, 0.9249, 0.9587], ["O", 0.1106, 0.5505, 0.8606], ["O", 0.343, 0.2214, 0.6502], ["O", 0.299, 0.5799, 0.7347], ["Ti", 0.6187, 0.6994, 0.7638], ["O", 0.2995, 0.103, 0.7454], ["O", 0.6672, 0.618, 0.9165], ["Al", 0.3292, 0.4866, 0.9469], ["Al", 0.7367, 0.7308, 0.6677], ["Al", 0.3341, 0.445, 0.7305], ["O", 0.8556, 0.2017, 0.6445], ["O", 0.6573, 0.5678, 0.6868], ["O", 0.6544, 0.415, 0.7625], ["Ti", 0.8125, 0.9259, 0.8247], ["O", 0.8299, 0.2034, 0.9607], ["O", 0.1849, 0.3441, 0.961], ["Ti", 0.103, 0.8794, 0.9321], ["Ti", 0.5184, 0.6372, 0.8372], ["Al", 0.5706, 0.4332, 0.7944], ["O", 0.8795, 0.5797, 0.8679], ["O", 0.4898, 0.4989, 0.962], ["O", 0.7064, 0.8358, 0.9576], ["Ti", 0.9907, 0.5496, 0.8902], ["Ti", 0.8791, 0.4772, 0.7741], ["Al", 0.1483, 0.9781, 0.7272], ["O", 0.1531, 0.3194, 0.6457], ["O", 0.5868, 0.9879, 0.7939], ["O", 0.8018, 0.0741, 0.7409], ["O", 0.6804, 0.3626, 0.9609], ["O", 0.6357, 0.8264, 0.8386], ["O", 0.6254, 0.3563, 0.6467], ["O", 0.8654, 0.7838, 0.8389], ["O", 0.2328, 0.7394, 0.7017], ["Ti", 0.9474, 0.3115, 0.674], ["Ti", 0.5099, 0.3743, 0.6698], ["O", 0.5255, 0.3376, 0.9175], ["O", 0.0694, 0.8042, 0.7404], ["Ti", 0.8408, 0.355, 0.9463], ["O", 0.0513, 0.5452, 0.7582], ["O", 0.2648, 0.0146, 0.9187], ["O", 0.9405, 0.0299, 0.8556], ["O", 0.3541, 0.5717, 0.8548], ["Ti", 0.938, 0.8298, 0.7675], ["Ti", 0.7948, 0.7717, 0.9359], ["O", 0.5141, 0.5246, 0.7422], ["Ti", 0.7557, 0.1096, 0.7792], ["Ti", 0.4697, 0.4223, 0.8886], ["Ti", 0.5698, 0.8883, 0.6724], ["Al", 0.3721, 0.5503, 0.6686], ["O", 0.5771, 0.5477, 0.8604], ["O", 0.5884, 0.143, 0.7457], ["O", 0.9971, 0.4835, 0.6452], ["O", 0.8922, 0.6654, 0.7851], ["O", 0.5344, 0.3249, 0.7104], ["O", 0.1465, 0.9998, 0.8548], ["Ti", 0.8695, 0.6132, 0.8287], ["Ti", 0.2143, 0.4787, 0.8816], ["O", 0.0878, 0.7557, 0.8312], ["O", 0.3579, 0.4774, 0.9091], ["O", 0.1461, 0.804, 0.6444], ["O", 0.7409, 0.9953, 0.6907], ["O", 0.4788, 0.5078, 0.6457], ["O", 0.338, 0.2803, 0.869], ["Ti", 0.3949, 0.8781, 0.7925], ["O", 0.1574, 0.0099, 0.6901], ["O", 0.5533, 0.7968, 0.7496], ["O", 0.1742, 0.8003, 0.9615], ["O", 0.6549, 0.805, 0.6466], ["O", 0.0587, 0.4916, 0.6953], ["O", 0.7937, 0.6361, 0.9614], ["O", 0.9635, 0.5137, 0.8121], ["O", 0.9481, 0.8559, 0.9052], ["Ti", 0.4963, 0.2339, 0.7465], ["O", 0.3329, 0.9838, 0.8085], ["O", 0.8624, 0.0899, 0.8057], ["O", 0.288, 0.6264, 0.6472], ["O", 0.0167, 0.1796, 0.692], ["O", 0.0528, 0.0264, 0.6435], ["O", 0.7009, 0.4689, 0.8194], ["Al", 0.8941, 0.015, 0.7114], ["O", 0.5357, 0.5758, 0.7992], ["Ti", 0.1294, 0.6411, 0.6673], ["Ti", 0.6884, 0.5298, 0.7253], ["Al", 0.629, 0.4856, 0.9437], ["O", 0.4938, 0.0569, 0.9583], ["O", 0.9995, 0.5067, 0.9627], ["Ti", 0.3848, 0.7605, 0.7261], ["O", 0.5195, 0.9674, 0.6449], ["O", 0.4236, 0.2706, 0.7852], ["O", 0.068, 0.7009, 0.9159], ["O", 0.7661, 0.7118, 0.7402], ["O", 0.4714, 0.7072, 0.6891], ["O", 0.3362, 0.8394, 0.7553], ["O", 0.3074, 0.6346, 0.9594], ["Al", 0.1559, 0.6403, 0.9436], ["Ti", 0.0245, 0.8489, 0.6688], ["O", 0.857, 0.7277, 0.6431], ["Ti", 0.4269, 0.1491, 0.9377], ["Ti", 0.055, 0.6327, 0.725], ["O", 0.8741, 0.8623, 0.689], ["O", 0.2288, 0.3029, 0.754], ["O", 0.8108, 0.2926, 0.7787], ["O", 0.3035, 0.7086, 0.8108]]}, "structure_after_r2scan": {"lattice_angstrom": [[9.567, 5.524, 0.0], [-9.567, 5.524, 0.0], [0.0, 0.0, 46.274]], "sites_fractional": [["Ga", 0.9973, 0.4963, 0.6057], ["Ga", 0.1666, 0.8334, 0.6049], ["Ga", 0.003, 0.0028, 0.6046], ["Ga", 0.1628, 0.333, 0.6057], ["Ga", 0.3272, 0.6627, 0.6069], ["Ga", 0.3343, 0.174, 0.609], ["Ga", 0.4971, 0.5016, 0.6054], ["Ga", 0.6647, 0.8302, 0.6067], ["Ga", 0.5013, 0.9978, 0.6071], ["Ga", 0.6629, 0.3362, 0.6077], ["Ga", 0.8368, 0.6723, 0.6052], ["Ga", 0.8333, 0.1696, 0.6062], ["N", 0.1645, 0.6653, 0.592], ["N", 0.3357, 0.0055, 0.5947], ["N", 0.17, 0.1705, 0.592], ["N", 0.3298, 0.4994, 0.5923], ["N", 0.4967, 0.8282, 0.5927], ["N", 0.4978, 0.335, 0.5926], ["N", 0.666, 0.6657, 0.5921], ["N", 0.8318, 0.9996, 0.5934], ["N", 0.6649, 0.1697, 0.5935], ["N", 0.8314, 0.5008, 0.5934], ["N", 0.003, 0.837, 0.5909], ["N", 0.9992, 0.3332, 0.5912], ["Ga", 0.1667, 0.6662, 0.5501], ["Ga", 0.3341, 0.0018, 0.5512], ["Ga", 0.1682, 0.1678, 0.5502], ["Ga", 0.3326, 0.5, 0.5503], ["Ga", 0.4993, 0.8322, 0.5506], ["Ga", 0.4994, 0.3331, 0.5506], ["Ga", 0.6665, 0.6666, 0.5502], ["Ga", 0.8329, 0.9999, 0.5506], ["Ga", 0.6664, 0.1674, 0.5509], ["Ga", 0.8328, 0.4998, 0.5507], ["Ga", 0.0005, 0.8338, 0.5495], ["Ga", 0.0003, 0.3334, 0.5498], ["N", 0.0, 0.5, 0.5364], ["N", 0.1667, 0.8333, 0.5364], ["N", 0.0, 0.0, 0.5364], ["N", 0.1667, 0.3333, 0.5364], ["N", 0.3333, 0.6667, 0.5364], ["N", 0.3333, 0.1667, 0.5364], ["N", 0.5, 0.5, 0.5364], ["N", 0.6667, 0.8333, 0.5364], ["N", 0.5, 0.0, 0.5364], ["N", 0.6667, 0.3333, 0.5364], ["N", 0.8333, 0.6667, 0.5364], ["N", 0.8333, 0.1667, 0.5364], ["Ga", 0.0, 0.5, 0.4941], ["Ga", 0.1667, 0.8333, 0.4941], ["Ga", 0.0, 0.0, 0.4941], ["Ga", 0.1667, 0.3333, 0.4941], ["Ga", 0.3333, 0.6667, 0.4941], ["Ga", 0.3333, 0.1667, 0.4941], ["Ga", 0.5, 0.5, 0.4941], ["Ga", 0.6667, 0.8333, 0.4941], ["Ga", 0.5, 0.0, 0.4941], ["Ga", 0.6667, 0.3333, 0.4941], ["Ga", 0.8333, 0.6667, 0.4941], ["Ga", 0.8333, 0.1667, 0.4941], ["N", 0.1667, 0.6667, 0.4803], ["N", 0.3333, 1.0, 0.4803], ["N", 0.1667, 0.1667, 0.4803], ["N", 0.3333, 0.5, 0.4803], ["N", 0.5, 0.8333, 0.4803], ["N", 0.5, 0.3333, 0.4803], ["N", 0.6667, 0.6667, 0.4803], ["N", 0.8333, 1.0, 0.4803], ["N", 0.6667, 0.1667, 0.4803], ["N", 0.8333, 0.5, 0.4803], ["N", 0.0, 0.8333, 0.4803], ["N", 1.0, 0.3333, 0.4803], ["Ga", 0.1667, 0.6667, 0.438], ["Ga", 0.3333, 1.0, 0.438], ["Ga", 0.1667, 0.1667, 0.438], ["Ga", 0.3333, 0.5, 0.438], ["Ga", 0.5, 0.8333, 0.438], ["Ga", 0.5, 0.3333, 0.438], ["Ga", 0.6667, 0.6667, 0.438], ["Ga", 0.8333, 1.0, 0.438], ["Ga", 0.6667, 0.1667, 0.438], ["Ga", 0.8333, 0.5, 0.438], ["Ga", 0.0, 0.8333, 0.438], ["Ga", 1.0, 0.3333, 0.438], ["N", 0.0, 0.5, 0.4241], ["N", 0.1667, 0.8333, 0.4241], ["N", 0.0, 0.0, 0.4241], ["N", 0.1667, 0.3333, 0.4241], ["N", 0.3333, 0.6667, 0.4241], ["N", 0.3333, 0.1667, 0.4241], ["N", 0.5, 0.5, 0.4241], ["N", 0.6667, 0.8333, 0.4241], ["N", 0.5, 0.0, 0.4241], ["N", 0.6667, 0.3333, 0.4241], ["N", 0.8333, 0.6667, 0.4241], ["N", 0.8333, 0.1667, 0.4241], ["Ga", 0.0, 0.5, 0.3818], ["Ga", 0.1667, 0.8333, 0.3818], ["Ga", 0.0, 0.0, 0.3818], ["Ga", 0.1667, 0.3333, 0.3818], ["Ga", 0.3333, 0.6667, 0.3818], ["Ga", 0.3333, 0.1667, 0.3818], ["Ga", 0.5, 0.5, 0.3818], ["Ga", 0.6667, 0.8333, 0.3818], ["Ga", 0.5, 0.0, 0.3818], ["Ga", 0.6667, 0.3333, 0.3818], ["Ga", 0.8333, 0.6667, 0.3818], ["Ga", 0.8333, 0.1667, 0.3818], ["N", 0.1667, 0.6667, 0.368], ["N", 0.3333, 1.0, 0.368], ["N", 0.1667, 0.1667, 0.368], ["N", 0.3333, 0.5, 0.368], ["N", 0.5, 0.8333, 0.368], ["N", 0.5, 0.3333, 0.368], ["N", 0.6667, 0.6667, 0.368], ["N", 0.8333, 1.0, 0.368], ["N", 0.6667, 0.1667, 0.368], ["N", 0.8333, 0.5, 0.368], ["N", 0.0, 0.8333, 0.368], ["N", 1.0, 0.3333, 0.368], ["H", 0.3333, 1.0, 0.346], ["H", 0.1667, 0.1667, 0.346], ["H", 0.3333, 0.5, 0.346], ["H", 0.5, 0.8333, 0.346], ["H", 0.6667, 0.6667, 0.346], ["H", 0.6667, 0.1667, 0.346], ["H", 0.8333, 0.5, 0.346], ["H", 0.0, 0.8333, 0.346], ["H", 1.0, 0.3333, 0.346], ["Ga", 0.0034, 0.5001, 0.0032], ["Ga", 0.1683, 0.8298, 0.0009], ["Ga", 0.0027, 0.9914, 0.9971], ["Ga", 0.1662, 0.3308, 0.9991], ["Ga", 0.3346, 0.6654, 0.9996], ["Ga", 0.3322, 0.168, 0.0024], ["Ga", 0.4987, 0.5004, 0.0022], ["Ga", 0.6711, 0.8342, 0.9971], ["Ga", 0.4996, 0.0075, 0.9967], ["Ga", 0.6669, 0.334, 0.0016], ["Ga", 0.8318, 0.6634, 0.0009], ["Ga", 0.8353, 0.1683, 0.9995], ["N", 0.1708, 0.666, 0.015], ["N", 0.333, 0.9994, 0.0138], ["N", 0.1613, 0.161, 0.0135], ["N", 0.3333, 0.5004, 0.0148], ["N", 0.5035, 0.8386, 0.0104], ["N", 0.5019, 0.3346, 0.0149], ["N", 0.6672, 0.6689, 0.0141], ["N", 0.8384, 0.0008, 0.0115], ["N", 0.6665, 0.1663, 0.0135], ["N", 0.8345, 0.4994, 0.0149], ["N", 0.0001, 0.8277, 0.0141], ["N", 0.0011, 0.3318, 0.0144], ["Ga", 0.1678, 0.6669, 0.0567], ["Ga", 0.3339, 0.9997, 0.0559], ["Ga", 0.1648, 0.1656, 0.0557], ["Ga", 0.3327, 0.5, 0.0563], ["Ga", 0.501, 0.8347, 0.0545], ["Ga", 0.5005, 0.3338, 0.0568], ["Ga", 0.6668, 0.6677, 0.0561], ["Ga", 0.8346, 0.0001, 0.0548], ["Ga", 0.6663, 0.166, 0.0557], ["Ga", 0.8333, 0.5003, 0.0567], ["Ga", 0.0001, 0.8331, 0.056], ["Ga", 0.0004, 0.3325, 0.0562], ["N", 0.0, 0.5, 0.07], ["N", 0.1667, 0.8333, 0.07], ["N", 0.0, 0.0, 0.07], ["N", 0.1667, 0.3333, 0.07], ["N", 0.3333, 0.6667, 0.07], ["N", 0.3333, 0.1667, 0.07], ["N", 0.5, 0.5, 0.07], ["N", 0.6667, 0.8333, 0.07], ["N", 0.5, 0.0, 0.07], ["N", 0.6667, 0.3333, 0.07], ["N", 0.8333, 0.6667, 0.07], ["N", 0.8333, 0.1667, 0.07], ["Ga", 0.0, 0.5, 0.1123], ["Ga", 0.1667, 0.8333, 0.1123], ["Ga", 0.0, 0.0, 0.1123], ["Ga", 0.1667, 0.3333, 0.1123], ["Ga", 0.3333, 0.6667, 0.1123], ["Ga", 0.3333, 0.1667, 0.1123], ["Ga", 0.5, 0.5, 0.1123], ["Ga", 0.6667, 0.8333, 0.1123], ["Ga", 0.5, 0.0, 0.1123], ["Ga", 0.6667, 0.3333, 0.1123], ["Ga", 0.8333, 0.6667, 0.1123], ["Ga", 0.8333, 0.1667, 0.1123], ["N", 0.1667, 0.6667, 0.1261], ["N", 0.3333, 1.0, 0.1261], ["N", 0.1667, 0.1667, 0.1261], ["N", 0.3333, 0.5, 0.1261], ["N", 0.5, 0.8333, 0.1261], ["N", 0.5, 0.3333, 0.1261], ["N", 0.6667, 0.6667, 0.1261], ["N", 0.8333, 1.0, 0.1261], ["N", 0.6667, 0.1667, 0.1261], ["N", 0.8333, 0.5, 0.1261], ["N", 0.0, 0.8333, 0.1261], ["N", 1.0, 0.3333, 0.1261], ["Ga", 0.1667, 0.6667, 0.1684], ["Ga", 0.3333, 1.0, 0.1684], ["Ga", 0.1667, 0.1667, 0.1684], ["Ga", 0.3333, 0.5, 0.1684], ["Ga", 0.5, 0.8333, 0.1684], ["Ga", 0.5, 0.3333, 0.1684], ["Ga", 0.6667, 0.6667, 0.1684], ["Ga", 0.8333, 1.0, 0.1684], ["Ga", 0.6667, 0.1667, 0.1684], ["Ga", 0.8333, 0.5, 0.1684], ["Ga", 0.0, 0.8333, 0.1684], ["Ga", 1.0, 0.3333, 0.1684], ["N", 0.0, 0.5, 0.1822], ["N", 0.1667, 0.8333, 0.1822], ["N", 0.0, 0.0, 0.1822], ["N", 0.1667, 0.3333, 0.1822], ["N", 0.3333, 0.6667, 0.1822], ["N", 0.3333, 0.1667, 0.1822], ["N", 0.5, 0.5, 0.1822], ["N", 0.6667, 0.8333, 0.1822], ["N", 0.5, 0.0, 0.1822], ["N", 0.6667, 0.3333, 0.1822], ["N", 0.8333, 0.6667, 0.1822], ["N", 0.8333, 0.1667, 0.1822], ["Ga", 0.0, 0.5, 0.2245], ["Ga", 0.1667, 0.8333, 0.2245], ["Ga", 0.0, 0.0, 0.2245], ["Ga", 0.1667, 0.3333, 0.2245], ["Ga", 0.3333, 0.6667, 0.2245], ["Ga", 0.3333, 0.1667, 0.2245], ["Ga", 0.5, 0.5, 0.2245], ["Ga", 0.6667, 0.8333, 0.2245], ["Ga", 0.5, 0.0, 0.2245], ["Ga", 0.6667, 0.3333, 0.2245], ["Ga", 0.8333, 0.6667, 0.2245], ["Ga", 0.8333, 0.1667, 0.2245], ["N", 0.1667, 0.6667, 0.2383], ["N", 0.3333, 1.0, 0.2383], ["N", 0.1667, 0.1667, 0.2383], ["N", 0.3333, 0.5, 0.2383], ["N", 0.5, 0.8333, 0.2383], ["N", 0.5, 0.3333, 0.2383], ["N", 0.6667, 0.6667, 0.2383], ["N", 0.8333, 1.0, 0.2383], ["N", 0.6667, 0.1667, 0.2383], ["N", 0.8333, 0.5, 0.2383], ["N", 0.0, 0.8333, 0.2383], ["N", 1.0, 0.3333, 0.2383], ["H", 0.3333, 1.0, 0.2604], ["H", 0.1667, 0.1667, 0.2604], ["H", 0.3333, 0.5, 0.2604], ["H", 0.5, 0.8333, 0.2604], ["H", 0.6667, 0.6667, 0.2604], ["H", 0.6667, 0.1667, 0.2604], ["H", 0.8333, 0.5, 0.2604], ["H", 0.0, 0.8333, 0.2604], ["H", 1.0, 0.3333, 0.2604], ["O", 0.1545, 0.5315, 0.9136], ["O", 0.194, 0.2242, 0.8155], ["O", 0.3331, 0.4061, 0.6926], ["Ti", 0.6864, 0.099, 0.716], ["Al", 0.1431, 0.6302, 0.8249], ["Ti", 0.2359, 0.1837, 0.7782], ["O", 0.0926, 0.9703, 0.791], ["O", 0.0014, 0.6913, 0.6865], ["Ti", 0.1565, 0.1814, 0.8523], ["O", 0.8552, 0.5272, 0.7296], ["O", 0.7874, 0.8373, 0.7867], ["O", 0.5095, 0.9531, 0.7043], ["Al", 0.1741, 0.9315, 0.821], ["Al", 0.9751, 0.893, 0.8678], ["O", 0.1133, 0.3015, 0.8722], ["O", 0.8636, 0.3899, 0.9081], ["O", 0.7994, 0.2584, 0.6968], ["Ti", 0.1561, 0.1781, 0.6668], ["O", 0.0028, 0.9915, 0.7387], ["O", 0.3426, 0.1901, 0.9633], ["O", 0.0067, 0.9273, 0.9588], ["O", 0.1204, 0.5566, 0.8605], ["O", 0.3429, 0.2214, 0.65], ["O", 0.3011, 0.5797, 0.7353], ["Ti", 0.6219, 0.6988, 0.7636], ["O", 0.3008, 0.1035, 0.7454], ["O", 0.6691, 0.6214, 0.9166], ["Al", 0.3302, 0.487, 0.9467], ["Al", 0.7379, 0.731, 0.6678], ["Al", 0.3369, 0.4456, 0.7306], ["O", 0.8555, 0.197, 0.6448], ["O", 0.6578, 0.5678, 0.6868], ["O", 0.6579, 0.4141, 0.7622], ["Ti", 0.8175, 0.9264, 0.8251], ["O", 0.8313, 0.2055, 0.9605], ["O", 0.1858, 0.3452, 0.9609], ["Ti", 0.1055, 0.8804, 0.9322], ["Ti", 0.5274, 0.6354, 0.8374], ["Al", 0.5768, 0.432, 0.7944], ["O", 0.889, 0.5876, 0.8678], ["O", 0.4906, 0.4992, 0.962], ["O", 0.7084, 0.8377, 0.9578], ["Ti", 0.9974, 0.5528, 0.8898], ["Ti", 0.8816, 0.477, 0.7743], ["Al", 0.1507, 0.9765, 0.7272], ["O", 0.1493, 0.3161, 0.6461], ["O", 0.5962, 0.9881, 0.7939], ["O", 0.8064, 0.0728, 0.7411], ["O", 0.6847, 0.3673, 0.9607], ["O", 0.641, 0.8252, 0.8392], ["O", 0.6267, 0.3551, 0.6468], ["O", 0.8722, 0.7868, 0.8385], ["O", 0.2348, 0.737, 0.7017], ["Ti", 0.9526, 0.3098, 0.6736], ["Ti", 0.5111, 0.3738, 0.6696], ["O", 0.5273, 0.3395, 0.9176], ["O", 0.0721, 0.803, 0.7402], ["Ti", 0.843, 0.3573, 0.9458], ["O", 0.0537, 0.5476, 0.7583], ["O", 0.2674, 0.014, 0.9182], ["O", 0.9443, 0.0298, 0.8562], ["O", 0.3609, 0.5649, 0.8544], ["Ti", 0.9412, 0.8318, 0.7677], ["Ti", 0.7968, 0.7745, 0.9358], ["O", 0.5165, 0.5236, 0.7424], ["Ti", 0.7653, 0.1099, 0.7795], ["Ti", 0.4715, 0.4219, 0.8882], ["Ti", 0.5694, 0.888, 0.6724], ["Al", 0.3757, 0.5514, 0.6686], ["O", 0.5868, 0.5451, 0.8602], ["O", 0.5895, 0.1425, 0.7455], ["O", 0.9982, 0.4814, 0.6454], ["O", 0.8975, 0.6661, 0.7849], ["O", 0.5357, 0.3241, 0.71], ["O", 0.151, 0.9992, 0.8545], ["Ti", 0.8775, 0.6146, 0.8282], ["Ti", 0.2194, 0.4794, 0.8815], ["O", 0.0933, 0.7566, 0.8297], ["O", 0.3612, 0.4777, 0.9091], ["O", 0.1466, 0.8033, 0.6442], ["O", 0.7413, 0.9916, 0.6911], ["O", 0.4792, 0.5065, 0.6455], ["O", 0.341, 0.2773, 0.8692], ["Ti", 0.4028, 0.881, 0.7923], ["O", 0.1584, 0.0078, 0.69], ["O", 0.5587, 0.7972, 0.7488], ["O", 0.1757, 0.8009, 0.9615], ["O", 0.6548, 0.8041, 0.6467], ["O", 0.0599, 0.4899, 0.6952], ["O", 0.7962, 0.6391, 0.9611], ["O", 0.9693, 0.5133, 0.8122], ["O", 0.9521, 0.8564, 0.9052], ["Ti", 0.4991, 0.2339, 0.7462], ["O", 0.3403, 0.9866, 0.8083], ["O", 0.8734, 0.0924, 0.8059], ["O", 0.2895, 0.6247, 0.6471], ["O", 0.0184, 0.1761, 0.6921], ["O", 0.0537, 0.0238, 0.6434], ["O", 0.7105, 0.467, 0.8183], ["Al", 0.8956, 0.0123, 0.7113], ["O", 0.5435, 0.5747, 0.7995], ["Ti", 0.131, 0.6398, 0.6674], ["Ti", 0.6894, 0.5288, 0.7249], ["Al", 0.6302, 0.4879, 0.9434], ["O", 0.4951, 0.0591, 0.9583], ["O", 0.0015, 0.5082, 0.9625], ["Ti", 0.3874, 0.7599, 0.7262], ["O", 0.5198, 0.9677, 0.645], ["O", 0.4276, 0.2713, 0.7854], ["O", 0.0731, 0.7029, 0.9157], ["O", 0.7687, 0.7103, 0.7405], ["O", 0.4731, 0.7072, 0.6893], ["O", 0.3428, 0.843, 0.7552], ["O", 0.3093, 0.6353, 0.9594], ["Al", 0.1585, 0.6411, 0.9433], ["Ti", 0.0265, 0.8477, 0.6684], ["O", 0.8574, 0.7267, 0.6431], ["Ti", 0.4269, 0.1486, 0.9373], ["Ti", 0.0545, 0.6307, 0.7247], ["O", 0.8759, 0.861, 0.689], ["O", 0.2322, 0.3039, 0.7541], ["O", 0.8159, 0.2923, 0.778], ["O", 0.3111, 0.7108, 0.8103]]}, "definitions": "The barrier for holes is the channel's valence edge less the insulator's, and that for electrons is the insulator's conduction edge less the channel's. By our own rule, the glass's valence edge passes over one filled level for every 20 anions, which in oxides usually puts it 0.2 to 0.7 eV under the highest, and with nitrogen can put it further. Its conduction edge passes over up to as many empty levels that are spread over fewer than ten atoms.", "run_times": ["r²SCAN and HSE06 on the channel's crystal (4 atoms): 11 s on 16 vCPUs (Intel Xeon).", "melt, quench and vibrations of the glass with PET-MAD, 6 runs (114 atoms): 1,011 to 3,259 s each on 4 vCPUs (AMD EPYC, Intel Xeon).", "r²SCAN relaxation of the glass in the DFT code, 6 runs (114 atoms): 155 to 1,145 s each on 16 vCPUs (AMD EPYC, Intel Xeon).", "levels of the glass in the DFT code, once with HSE06 and twice with dielectric-dependent PBE0, 6 runs (114 atoms): 428 to 789 s each on 16 vCPUs (AMD EPYC, Intel Xeon).", "melt and quench of the insulator on the channel with PET-MAD, 10 runs (291 atoms): 1,076 to 4,175 s each on 16 vCPUs (AMD EPYC, Intel Xeon).", "r²SCAN relaxation of the stack in the DFT code, 10 runs (381 atoms): 341 to 623 s each on 16 vCPUs (AMD EPYC, Intel Xeon)."]}